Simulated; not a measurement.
{"formula": "Ag4CdSi2S7", "space_group": "Cc", "property": "point defect", "of": {"defect": "Sr on Ag's site", "site": ["Ag", "4a", 0, 0.1034, 0]}, "method": {"name": "HSE06 supercell at one k-point, with the atoms held where r²SCAN left them after a search in PBEsol, and corrected for its size", "program": "VASP 6.6.1, with our DFT code for the band gap and the permittivities, and pydefect 0.10.1 for the correction"}, "notes": ["This Sr has its usual valence at a charge of +1, so at −1 the last electrons may be trapped on the host's atoms beside it. Only the nearest neighbours are listed, so longer bonds may be left out.", "The remaining notes are on the crystal's structure and ground state.", "r²SCAN puts Cu's and Ag's filled d levels too high, so such a compound's gap is typically 0.6 to 1.1 eV too narrow, and can close."], "structure": {"cell": {"a": 17.219, "b": 6.712, "c": 10.566, "beta": 93.35}, "sites": [["Ag", "4a", 0, 0.1034, 0], ["Ag", "4a", 0.0675, 0.2875, 0.3618], ["Ag", "4a", 0.219, 0.3033, 0.077], ["Ag", "4a", 0.2705, 0.1688, 0.46], ["Cd", "4a", 0.426, 0.1659, 0.1719], ["Si", "4a", 0.1362, 0.1856, 0.7157], ["Si", "4a", 0.3457, 0.3276, 0.7883], ["S", "4a", 0.0475, 0.3237, 0.8185], ["S", "4a", 0.1088, 0.1121, 0.1717], ["S", "4a", 0.1591, 0.3472, 0.5535], ["S", "4a", 0.2416, 0.1769, 0.8528], ["S", "4a", 0.3173, 0.3661, 0.2633], ["S", "4a", 0.3861, 0.1952, 0.6218], ["S", "4a", 0.4312, 0.2795, 0.9381]], "relaxed_in": "r²SCAN", "starting_structure": "a guess, made by putting other elements into another crystal's structure, and relaxing or resizing it with learned potentials"}, "values": {"host_band_gap_eV": 2.38, "stable_charges": [1, -1], "transition_levels": [{"charges": "+1/-1", "above_valence_band_eV": 2.2, "below_conduction_band_eV": 0.18}]}, "ground_state": {"method": "r²SCAN", "program": "our DFT code", "energy_above_hull_meV_per_atom": 5, "magnetic_order": "none"}, "notes_on_the_results": {"notes": ["Charges from +1 to −1 were calculated, in a supercell of 84 atoms whose images lie 10.6 Å apart. There, at one mean-value k-point, away from Γ, VASP relaxed 13 defect structures with PBEsol, and then, with r²SCAN, the best at each charge that the defect held. A relaxation stops, often at its first step in the second functional, once it is predicted to gain under 4 meV more in the first or 8 meV in the second, and that gain is counted. One that runs out of steps may have up to 50 meV left. The size correction (after Kumagai and Oba) uses a static permittivity of 9.4 to 9.5 by axis. Of three sites it is on the one that is lowest at a charge of +1, by 0.13 and 0.17 eV in PBEsol. Its other charges were started only there, and on another site its levels may differ. Of the four sites that Ag has, only three were calculated.", "VASP then ran HSE06 on four of the defect's structures and on the perfect cell, with the atoms held. Those are the states that were stable in r²SCAN or might become so, and the hybrid hasn't tested any other charge. The valence-band top is the perfect cell's highest level, moved by r²SCAN's step from its k-point to the true top, and the gap of 2.4 eV is HSE06's by our DFT code.", "As the Fermi level rises through the gap, the defect's charge goes from +1 to −1. (+1/−1) lies 2.20 eV above the valence-band top and 0.18 eV below the conduction-band bottom. It takes more than one electron at once (negative U), and there the charge 0 lies 0.14 eV higher by a hydrogen-like estimate.", "Counting from the valence-band top, the study from r²SCAN's energies, in the same gap, has (+1/−1) at 2.12 eV.", "At a charge of +1, it has 5 S at 2.83 to 3.22 Å, where Ag had 4 S at 2.53 to 2.76 Å, and lies 0.4 Å off the site. At a charge of −1, it has 5 S at 2.88 to 3.25 Å, 1 Si at 3.32 Å and 1 Ag at 3.45 Å, where Ag had 4 S at 2.53 to 2.76 Å and 1 Ag at 3.25 Å, and lies 0.4 Å off the site, and one Si atom has moved 1.1 Å towards the defect's site.", "At a charge of −1 the extra electrons spread widely from each of the search's usual starting structures that settled in PBEsol, whose conduction band lies too low. So four distorted starting structures were relaxed again at a k-point where that band lies 0.60 eV higher. The lowest structure that kept those electrons localised was relaxed in r²SCAN at the usual k-point, and kept them there too."], "on_the_method": {"known_error": "Twenty donors' levels were 0.13 eV from measured ones on average, but the eight deeper than 0.1 eV were 0.3 off and the worst 1.2."}}, "run_times": {"this_property": ["Our DFT code, r²SCAN single point (28 atoms, 24 k-points): 44 s on 4 vCPUs (AMD EPYC).", "Our DFT code, HSE06 single point with band energies (28 atoms, 30 k-points, bands at 2 k-points): 7.4 min on 32 vCPUs (AMD EPYC).", "Our DFT code, r²SCAN single point with band energies (28 atoms, 36 k-points, bands at 4 k-points): 16 s on 16 vCPUs (AMD EPYC).", "Our DFT code, r²SCAN DFPT Γ-point phonons, permittivity and Born charges with their ground state (28 atoms, 24 k-points, further k-points of its own for the field's response): 5.5 min on 16 vCPUs (AMD EPYC).", "pydefect, finite-size charge corrections, 18 runs: 2 to 3 s each on 4 vCPUs, summing to 39 s.", "Its runs, timed or not, include those on the perfect crystal, and the semilocal search for the defect's structures."]}}